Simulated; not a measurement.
{"formula": "Gd2BiO2", "space_group": "I4/mmm", "property": "core-level binding energy in X-ray photoemission", "of": {"line": "Gd 3d5/2"}, "method": {"name": "HSE06 without the valence electrons' spin–orbit coupling, with a core electron lifted to the Fermi level on one atom in a supercell of 40 atoms, and the valence electrons relaxed (ΔSCF), but with at most seven electrons in that atom's 4f shell", "program": "The DFT code for the core holes, with the earlier builds' PAW data, and the DFT code for the rest", "known_error": "In our tests without moments, this calculation in HSE06 put 15 measured lines of elements past Ti too low by 0.4 to 2.8 eV. From a many-body calculation of the free atom, the DFT code estimates that HSE06 puts this level 5.1 eV (0.43%) too low, which isn't added."}, "notes": ["The spins were started in the crystal's antiferromagnetic order. The calculated moment on Gd, if it is real, would split the line into a multiplet. The hole's spin is lined up with it in the cheaper way, and only that one energy is given. Whether the hole leaves its atom in the same spin state isn't checked.", "A real line of Gd is often split, since a hole can change the filling of the f shell or couple to it, and this gives only one energy for it.", "The energies are the calculation's own, with no measured line to set their scale. In the supercell, the DFT code's search for a lower state of the electrons was off. Satellites, vibrations and surfaces are left out.", "The remaining notes are on the crystal's structure and ground state.", "Without a U, r²SCAN can turn an insulating oxide or halide with moments into a metal.", "r²SCAN can choose the wrong magnetic order in a metal."], "values": {"binding_energy_from_the_fermi_level_eV": 1182.59, "counted_from": "the Fermi level"}, "structure": {"cell": {"a": 3.908, "c": 13.643}, "sites": [["Gd", "4e", 0, 0, 0.3335], ["Bi", "2a", 0, 0, 0], ["O", "4d", 0, 0.5, 0.25]], "relaxed_in": "r²SCAN", "starting_structure": "a calculated one from the Materials Project"}, "ground_state": {"method": "r²SCAN", "program": "dft", "energy_above_hull_meV_per_atom": 0, "magnetic_order": "antiferromagnetic"}, "notes_on_the_results": {"notes": ["The 4f shell of the atom with the hole is limited to the seven electrons of Gd³⁺, as in the final state of the main line. The hole would otherwise draw in more. The limit also keeps the empty 4f orbitals out of ordinary bonding, which may make the energy a little too high.", "A magnetic oxide or halide that has no gap here may be a false metal, whose orbitals can rearrange throughout the supercell once the hole lowers the symmetry, and so make the hole too cheap. A cell of 20 atoms, from which the electron was taken out, gives the same cost within 0.2 eV, which shows no sign of such a rearrangement. It doesn't tell whether the real crystal has a gap.", "The DFT code warns that the energy may depend on the supercell's size."]}, "run_times": {"this_property": ["HSE06 single point (10 atoms, 128 k-points, spin-polarised): 7.0 min on 16 vCPUs (AMD EPYC).", "r²SCAN single point, 2 runs (10 atoms, spin-polarised): 17 s (120 k-points) and 24 s (128 k-points) on 4 vCPUs (AMD EPYC).", "HSE06 ΔSCF core-level binding energy from a ground state and a core-hole run, 2 runs (spin-polarised): 13 min (20 atoms, 60 k-points) and 20 min (40 atoms, 32 k-points) on 16 vCPUs (Intel Xeon).", "Together these used 11 vCPU-hours."]}}